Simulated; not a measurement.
{"formula": "Hf2ZrInB", "space_group": "P4/mmm", "property": "relaxed structure and formation energy", "method": {"name": "r²SCAN", "program": "dft", "known_error": "On alloys and other crystals with few anions or none in our tests, it missed measured formation enthalpies by 0.05 eV per atom and volumes by 1.5% on average. Its competing phases and elements may have used any of our builds. Put on one zero, their energies agreed within 0.13 meV per atom in nine of ten, but about one magnetic run in fifty ended in another state."}, "notes": ["A learned potential took the relaxation's first steps, and DFT finished it. No distortion of lower symmetry was looked for, except any that an order of spins or orbitals brings, so the crystal may be unstable against one.", "The values with spin–orbit coupling rest on a further run, with no atom moved. All the others leave it out.", "The hull is built from a list of measured and predicted phases of these elements, in the same method. Most of those were relaxed by a learned potential and then loosely by DFT, which in a few left the potential's cell as it was.", "In our tests the cohesive energies of 22 transition metals missed by 0.4 eV per atom on average, and a compound carries its elements' errors in proportion.", "The states at the Fermi level are averaged over about 0.1 eV.", "Our list of phases has no other structure of this formula, so none was compared."], "values": {"formation_energy_eV_per_atom": -0.467, "energy_above_hull_meV_per_atom": 34, "cohesive_energy_eV_per_atom": 5.87, "band_gap_eV": 0.0, "states_at_fermi_level_per_eV_per_atom": 0.49, "unenhanced_sommerfeld_coefficient_mJ_per_K2_per_mol_of_atoms": 1.16, "density_g_per_cm3": 9.73, "volume_Å3_per_atom": 19.58, "magnetic_order": "none", "formation_energy_with_spin_orbit_eV_per_atom": -0.47, "band_gap_with_spin_orbit_eV": 0.0, "states_at_fermi_level_with_spin_orbit_per_eV_per_atom": 0.5, "dimensions_of_bonding": 3, "is_polar": false, "nearest_neighbours_Å": {"Hf–B": 2.29, "Zr–B": 2.32, "Zr–In": 3.24}, "neighbours": {"Hf": "2 B at 2.29 Å (180° apart), 4 Hf at 3.24 Å, 4 Zr at 3.27 Å and 4 In at 3.27 Å", "Zr": "2 B at 2.32 Å (180° apart), 4 In at 3.24 Å and 8 Hf at 3.27 Å", "In": "4 Zr at 3.24 Å and 8 Hf at 3.27 Å [cuboctahedron]", "B": "4 Hf at 2.29 Å and 2 Zr at 2.32 Å [BHf₄Zr₂ octahedron]"}, "lowest_mixture_of_other_formulas": [{"formula": "Hf3In", "space_group": "I4/mmm", "share_of_atoms": 0.32, "formation_energy_eV_per_atom": -0.185, "structure_is_by_analogy": true}, {"formula": "Zr5In3", "space_group": "I4/mcm", "share_of_atoms": 0.32, "formation_energy_eV_per_atom": -0.375, "structure_is_by_analogy": true}, {"formula": "HfB2", "space_group": "P6/mmm", "share_of_atoms": 0.3, "formation_energy_eV_per_atom": -1.07, "structure_is_from": "the Materials Project"}, {"formula": "Hf", "share_of_atoms": 0.06}], "energy_above_that_mixture_meV_per_atom": 34}, "structure": {"cell": {"a": 4.589, "c": 4.649}, "sites": [["Hf", "2e", 0, 0.5, 0.5], ["Zr", "1a", 0, 0, 0], ["In", "1c", 0.5, 0.5, 0], ["B", "1b", 0, 0, 0.5]], "relaxed_in": "r²SCAN", "before_relaxation": {"source": "a calculated one from the Alexandria database", "space_group": "P4/mmm", "cell": {"a": 4.608, "c": 4.666}, "sites": [["Hf", "2e", 0, 0.5, 0.5], ["Zr", "1a", 0, 0, 0], ["In", "1c", 0.5, 0.5, 0], ["B", "1b", 0, 0, 0.5]]}}, "notes_on_the_results": {"notes": ["The formation energy is relative to hcp Hf, ω-Zr (lower in r²SCAN than its usual form), tetragonal In and α-rhombohedral B.", "No lower state came from starting with parallel or opposed spins. The first, coarse run had moments, which died in the relaxation."]}, "run_times": {"relaxation_and_ground_state": ["The learned potential PET-MAD, first guess at the structure, which DFT may not use (5 atoms): 13 s on 4 vCPUs (AMD EPYC).", "r²SCAN single point, 14 runs: from 6 s (5 atoms, 392 k-points, light settings) to 29 s (10 atoms, 192 k-points, spin-polarised, light settings) on 4 vCPUs (AMD EPYC), summing to 3.0 min.", "r²SCAN relaxation (5 atoms, 360 k-points, spin-polarised, 5 steps): 17 s on 4 vCPUs (AMD EPYC).", "r²SCAN single point with band energies (5 atoms, 432 k-points, bands at 210 k-points): 15 s on 4 vCPUs (AMD EPYC).", "r²SCAN single point with density of states (5 atoms, 250 k-points, 2,000-point k-mesh for the density of states): 12 s on 4 vCPUs (AMD EPYC).", "r²SCAN+SOC single point with density of states (5 atoms, 250 k-points, 2,000-point k-mesh for the density of states): 14 s on 16 vCPUs (AMD EPYC).", "Together these used 20 vCPU-minutes."]}}